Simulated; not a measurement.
{"formula": "SrCo2Ga2", "space_group": "I4/mmm", "property": "magnetic ground state among collinear orders", "method": {"name": "r²SCAN", "program": "dft", "known_error": "On metals of V to Ni other than oxides and halides in our tests, it told rightly whether a magnet has a net moment or is an antiferromagnet in 82 of 96, made strong magnets' net moments 14% too large on average, and gave moments to 13 of 22 that have no magnetic order. Its competing phases and elements may have used any of our builds. Put on one zero, their energies agreed within 0.13 meV per atom in nine of ten, but about one magnetic run in fifty ended in another state."}, "notes": ["The moments are spins alone, and a site's is that within a sphere whose radius is about 0.4 of its atom's shortest bond.", "r²SCAN puts the magnetic metals Cr, Fe and Co too low in energy beside many of their compounds, so one that has been made can seem unstable, most of all where that element is among its competing phases.", "Plain r²SCAN's moments in the antiferromagnetic metals that we tested were about right where the measured ones are large, but 1 to 2 μB too high where those are about 2 μB or less. Plain r²SCAN also gives moments, small or large, to many metals that have no magnetic order."], "caution": "Some of these results are doubtful; see the notes after them.", "values": {"magnetic_order": "antiferromagnetic", "kind_of_order_is_decided_in_this_method": true, "net_moment_μB_per_formula_unit": 0.0, "site_moments_μB": {"Co": [1.31, -1.31]}, "list_of_orders": [{"order": "the ground state's order (spins opposed in all of the Co–Co pairs at 3.02 Å and all at 5.18 Å)", "energy_meV_per_magnetic_atom": -87}, {"order": "spins opposed in half of the Co–Co pairs at 3.02 Å and none at 5.18 Å", "energy_meV_per_magnetic_atom": -43}, {"order": "spins opposed in all of the Co–Co pairs at 3.02 Å and none at 5.18 Å", "energy_meV_per_magnetic_atom": -35}, {"order": "spins opposed in half of the Co–Co pairs at 3.02 Å and all at 5.18 Å", "energy_meV_per_magnetic_atom": -23}, {"order": "parallel spins", "energy_meV_per_magnetic_atom": 0}]}, "structure": {"cell": {"a": 4.238, "c": 10.228}, "sites": [["Sr", "2a", 0, 0, 0], ["Co", "4d", 0, 0.5, 0.25], ["Ga", "4e", 0, 0, 0.3513]], "relaxed_in": "r²SCAN", "starting_structure": "a calculated one from the Alexandria database"}, "ground_state": {"method": "r²SCAN", "program": "dft", "energy_above_hull_meV_per_atom": 204}, "notes_on_the_results": {"notes": ["By their coarse meshes of k-points, the list's energies can be several meV off.", "Spins are opposed in all of the Co–Co pairs at 3.00 Å and in none at 4.24 Å. The spins form alternating (101) layers, 2.0 Å apart.", "This is the lowest state found from nine collinear starts. The list's distances and energies, per Co, are from rougher runs with fewer k-points, on the structure relaxed from parallel spins. With the two compared states relaxed and with the full k-points, this state lies 93 meV per Co below parallel spins. The list leaves out further states, from −13.6 up."]}}